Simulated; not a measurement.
{"formula": "Ca3MgO4", "space_group": "P4/mmm", "property": "relaxed structure and formation energy", "method": {"name": "r²SCAN", "program": "dft", "known_error": "On oxides and halides in our tests, it missed measured formation enthalpies by 0.07 eV per atom and volumes by 1% on average. Its competing phases and elements may have used any of our builds. Put on one zero, their energies agreed within 0.13 meV per atom in nine of ten, but about one magnetic run in fifty ended in another state."}, "notes": ["A learned potential took the relaxation's first steps, and DFT finished it. No distortion of lower symmetry was looked for, except any that an order of spins or orbitals brings, so the crystal may be unstable against one.", "The hull is built from a list of measured and predicted phases of these elements, in the same method. Most of those were relaxed by a learned potential and then loosely by DFT, which in a few left the potential's cell as it was.", "A label such as Ca1 counts that element's sites, in the structure's order.", "The formation energy is relative to fcc Ca, hcp Mg and O₂ molecules.", "Our list of phases has no other structure of this formula, so none was compared.", "The gap in r²SCAN is typically 20 to 30% too narrow, by our tests."], "values": {"formation_energy_eV_per_atom": -3.067, "energy_above_hull_meV_per_atom": 90, "cohesive_energy_eV_per_atom": 5.48, "band_gap_eV": 4.39, "gap_is_direct": true, "least_direct_gap_eV": 4.39, "density_g_per_cm3": 3.37, "volume_Å3_per_atom": 12.83, "magnetic_order": "none", "dimensions_of_bonding": 3, "is_polar": false, "nearest_neighbours_Å": {"Mg–O": 2.17, "Ca–O": 2.23}, "neighbours": {"Ca1": "6 O (4 at 2.35 and 2 at 2.48 Å) [CaO₆ octahedron]", "Ca2": "6 O (1 at 2.23, 4 at 2.35 and 1 at 2.42 Å) [CaO₆ octahedron]", "Mg": "6 O (2 at 2.17 and 4 at 2.35 Å) [MgO₆ octahedron]", "O1": "6 Ca (4 at 2.35 and 2 at 2.42 Å)", "O2": "2 Ca at 2.23 Å and 4 Mg at 2.35 Å", "O3": "1 Mg at 2.17 Å and 5 Ca (4 at 2.35 and 1 at 2.48 Å)"}, "shortest_distances_of_other_pairs_Å": {"Ca–Mg": 3.24, "Ca–Ca": 3.32, "Mg–Mg": 3.32}, "lowest_mixture_of_other_formulas": [{"formula": "CaO", "space_group": "Fm-3m", "share_of_atoms": 0.75, "formation_energy_eV_per_atom": -3.219, "structure_is_from": "the Materials Project"}, {"formula": "MgO", "space_group": "Fm-3m", "share_of_atoms": 0.25, "formation_energy_eV_per_atom": -2.973, "structure_is_from": "the Materials Project"}], "energy_above_that_mixture_meV_per_atom": 90}, "structure": {"cell": {"a": 3.323, "c": 9.293}, "sites": [["Ca", "1a", 0, 0, 0], ["Ca", "2h", 0.5, 0.5, 0.2602], ["Mg", "1b", 0, 0, 0.5], ["O", "1c", 0.5, 0.5, 0], ["O", "1d", 0.5, 0.5, 0.5], ["O", "2g", 0, 0, 0.2668]], "relaxed_in": "r²SCAN", "before_relaxation": {"source": "a calculated one from the Alexandria database", "space_group": "P4/mmm", "cell": {"a": 3.355, "c": 9.384}, "sites": [["Ca", "1a", 0, 0, 0], ["Ca", "2h", 0.5, 0.5, 0.2606], ["Mg", "1b", 0, 0, 0.5], ["O", "1c", 0.5, 0.5, 0], ["O", "1d", 0.5, 0.5, 0.5], ["O", "2g", 0, 0, 0.2667]]}}, "notes_on_the_results": {"notes": ["Through its 6 O, Ca1 shares edges with 12 Ca, and corners with 4 Ca (Ca–O–Ca 180°) and 2 Mg. Through its 6 O, Ca2 shares edges with 8 Ca and 4 Mg, and corners with 6 Ca (Ca–O–Ca 177 to 180°). Through its 6 O, Mg shares edges with 8 Ca and 4 Mg, and corners with 2 Ca and 4 Mg (Mg–O–Mg 180°).", "No moments survive from a start with parallel spins.", "The band gap is direct, at Γ."]}, "run_times": {"relaxation_and_ground_state": ["The learned potential PET-MAD, first guess at the structure, which DFT may not use (8 atoms): 13 s on 4 vCPUs (AMD EPYC).", "r²SCAN single point, 2 runs (8 atoms): 6 s (100 k-points, spin-polarised) and 7 s (384 k-points) on 4 vCPUs (AMD EPYC).", "r²SCAN relaxation (8 atoms, 100 k-points, 5 steps): 7 s on 4 vCPUs (AMD EPYC).", "r²SCAN single point with band energies, 2 runs (8 atoms, 100 k-points): 5 s (bands at 10 k-points) and 9 s (bands at 78 k-points) on 4 vCPUs (AMD EPYC).", "Together these used 3.1 vCPU-minutes."]}}